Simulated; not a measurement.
{"formula": "ScNbGa", "space_group": "P4/nmm", "property": "relaxed structure and formation energy", "method": {"name": "r²SCAN", "program": "dft", "known_error": "On alloys and other crystals with few anions or none in our tests, it missed measured formation enthalpies by 0.05 eV per atom and volumes by 1.5% on average. Its competing phases and elements may have used any of our builds. Put on one zero, their energies agreed within 0.13 meV per atom in nine of ten, but about one magnetic run in fifty ended in another state."}, "notes": ["A learned potential took the relaxation's first steps, and DFT finished it. No distortion of lower symmetry was looked for, except any that an order of spins or orbitals brings, so the crystal may be unstable against one.", "The hull is built from a list of measured and predicted phases of these elements, in the same method. Most of those were relaxed by a learned potential and then loosely by DFT, which in a few left the potential's cell as it was.", "In our tests the cohesive energies of 22 transition metals missed by 0.4 eV per atom on average, and a compound carries its elements' errors in proportion.", "The states at the Fermi level are averaged over about 0.1 eV.", "The formation energy is relative to hcp Sc (ferromagnetic in r²SCAN, unlike the real metal; the moments lower that metal by about 40 meV per Sc atom), bcc Nb and α-Ga.", "Our list of phases has no other structure of this formula, so none was compared."], "caution": "Some of these results are doubtful; see the notes after them.", "values": {"formation_energy_eV_per_atom": -0.488, "energy_above_hull_meV_per_atom": 0, "cohesive_energy_eV_per_atom": 4.92, "band_gap_eV": 0.0, "states_at_fermi_level_per_eV_per_atom": 0.35, "unenhanced_sommerfeld_coefficient_mJ_per_K2_per_mol_of_atoms": 0.82, "density_g_per_cm3": 5.93, "volume_Å3_per_atom": 19.37, "magnetic_order": "none", "dimensions_of_bonding": 3, "is_polar": false, "nearest_neighbours_Å": {"Nb–Nb": 2.77, "Nb–Ga": 2.82, "Sc–Ga": 2.83}, "neighbours": {"Sc": "5 Ga (4 at 2.83 and 1 at 2.94 Å), 4 Nb at 3.26 Å and 4 Sc at 3.64 Å", "Nb": "4 Nb at 2.77 Å, 4 Ga at 2.82 Å and 4 Sc at 3.26 Å [distorted cuboctahedron]", "Ga": "4 Nb at 2.82 Å and 5 Sc (4 at 2.83 and 1 at 2.94 Å)"}, "shortest_distances_of_other_pairs_Å": {"Ga–Ga": 3.92}, "lowest_mixture_of_other_formulas": [{"formula": "Sc4NbGa3", "space_group": "I4/mcm", "share_of_atoms": 0.667, "formation_energy_eV_per_atom": -0.589, "structure_is_by_analogy": true}, {"formula": "Nb3Ga2", "space_group": "P4/mbm", "share_of_atoms": 0.208, "formation_energy_eV_per_atom": -0.449, "structure_is_from": "the Materials Project"}, {"formula": "Nb", "share_of_atoms": 0.125}], "energy_above_that_mixture_meV_per_atom": -2}, "structure": {"origin_choice": 2, "cell": {"a": 3.92, "c": 7.566}, "sites": [["Sc", "2c", 0.25, 0.25, 0.3437], ["Nb", "2a", 0.75, 0.25, 0], ["Ga", "2c", 0.25, 0.25, 0.7326]], "relaxed_in": "r²SCAN", "before_relaxation": {"source": "a calculated one from the Open Quantum Materials Database", "space_group": "P4/nmm", "origin_choice": 2, "cell": {"a": 3.931, "c": 7.571}, "sites": [["Sc", "2c", 0.25, 0.25, 0.3448], ["Nb", "2a", 0.75, 0.25, 0], ["Ga", "2c", 0.25, 0.25, 0.7314]]}}, "notes_on_the_results": {"notes": ["In a separate calculation of its elastic constants at 0 K, a strain lowered the structure's energy, so it came out mechanically unstable. These values are for it undistorted.", "The relaxed crystal is itself among the listed phases, one from OQMD.", "No lower state came from starting with parallel spins."]}, "run_times": {"relaxation_and_ground_state": ["The learned potential PET-MAD, first guess at the structure, which DFT may not use (6 atoms): 14 s on 4 vCPUs (AMD EPYC).", "r²SCAN single point, 5 runs (6 atoms): from 4 s (294 k-points, light settings) to 20 s (810 k-points) on 4 vCPUs, summing to 45 s.", "r²SCAN relaxation (6 atoms, 384 k-points, 5 steps): 11 s on 16 vCPUs (Intel Xeon).", "r²SCAN relaxation (6 atoms, 810 k-points, 3 steps): 29 s on 4 vCPUs (Intel Xeon Platinum 8175M).", "r²SCAN single point with band energies (6 atoms, 384 k-points, bands at 175 k-points): 4 s on 16 vCPUs (AMD EPYC).", "Together these used 9.9 vCPU-minutes."]}}